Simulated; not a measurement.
{"formula": "TiCl3", "space_group": "C2/m", "property": "relaxed structure and formation energy", "method": {"name": "r²SCAN+U+rVV10 (U = 1.4 eV on Ti)", "program": "dft", "known_error": "On oxides and halides with a U in our tests, it missed measured formation enthalpies by 0.03 eV per atom and volumes by 2% on average. Its competing phases and elements may have used any of our builds. Put on one zero, their energies agreed within 0.13 meV per atom in nine of ten, but about one magnetic run in fifty ended in another state."}, "notes": ["The hull is built from a list of measured and predicted phases of these elements, in the same method. Most of those were relaxed by a learned potential and then loosely by DFT, which in a few left the potential's cell as it was.", "The energies of the metals with a U, and of O₂, F₂ and Cl₂, each have a shift that is fitted to measured formation enthalpies.", "A label such as Cl1 counts that element's sites, in the structure's order.", "The formation energy is relative to Ti's fitted energy and Cl₂'s fitted energy.", "Its gap is called direct or indirect in the zone of the magnetic cell, which is twice as large as the crystal's primitive cell and folds its bands.", "In our tests on five chlorides and bromides, the gap in r²SCAN with a U was up to 1.5 eV too narrow.", "r²SCAN+U+rVV10 can choose the wrong magnetic order, or give one to a crystal that really has none.", "A U can give moments to a compound with one d electron that really has none, as it does the metal SrVO₃, and VO₂, whose ions really pair."], "caution": "Some of these results are doubtful; see the notes after them.", "structure": {"cell": {"a": 6.115, "b": 10.841, "c": 6.133, "beta": 107.6}, "sites": [["Ti", "4g", 0, 0.1607, 0], ["Cl", "4i", 0.2228, 0, 0.2433], ["Cl", "8j", 0.2461, 0.1764, 0.7653]], "relaxed_in": "r²SCAN+U+rVV10 (U = 1.4 eV on Ti)", "before_relaxation": {"source": "a measured one from the Crystallography Open Database", "space_group": "C2/m", "cell": {"a": 6.051, "b": 10.569, "c": 17.559, "beta": 91.21}, "sites": [["Ti", "4g", 0, 0.159, 0], ["Ti", "8j", 0.178, 0.342, 0.666], ["Cl", "4i", 0.139, 0, 0.908], ["Cl", "4i", 0.161, 0, 0.412], ["Cl", "4i", 0.464, 0, 0.257], ["Cl", "8j", 0.01, 0.171, 0.743], ["Cl", "8j", 0.139, 0.313, 0.416], ["Cl", "8j", 0.178, 0.332, 0.928]]}}, "values": {"formation_energy_eV_per_atom": -1.899, "energy_above_hull_meV_per_atom": 0, "band_gap_eV": 1.73, "gap_is_direct": false, "least_direct_gap_eV": 1.8, "density_g_per_cm3": 2.64, "volume_Å3_per_atom": 24.22, "magnetic_order": "antiferromagnetic", "kind_of_order_is_decided_in_this_method": false, "net_moment_μB_per_formula_unit": 0.0, "dimensions_of_bonding": 2, "is_polar": false, "nearest_neighbours_Å": {"Ti–Cl": 2.38}, "neighbours": {"Ti": "6 Cl (2 at 2.38, 2 at 2.43 and 2 at 2.50 Å) [TiCl₆ octahedron, angles 84 to 95°]", "Cl1": "2 Ti at 2.43 Å (92° apart)", "Cl2": "2 Ti at 2.38 and 2.50 Å (96° apart)"}, "shortest_distances_of_other_pairs_Å": {"Ti–Ti": 3.48}, "lowest_mixture_of_other_formulas": [{"formula": "TiCl4", "space_group": "P2/c", "share_of_atoms": 0.521, "formation_energy_eV_per_atom": -1.724, "structure_is_by_analogy": true}, {"formula": "Ti7Cl16", "space_group": "Pnnm", "share_of_atoms": 0.479, "formation_energy_eV_per_atom": -1.862, "structure_is_from": "the Materials Project"}], "energy_above_that_mixture_meV_per_atom": -109}, "measured": ["Measured at an unlisted temperature: a = 6.051 Å, b = 10.569 Å, c = 17.559 Å and β = 91.21° (Zhurnal Neorganicheskoi Khimii 36, 1117, 1991; COD 1535654). The relaxed volume is 3.6% larger. The relaxed crystal is more symmetric than the measured one: its cell's shape differs by strains of up to 1.4%, and its atoms are displaced by up to 0.19 Å. The measured crystal has three times as many atoms in its primitive cell.", "Measured on TiCl3 (phase not stated): density 2.71 g/cm³.", "Measured on TiCl3 (hexagonal): density 2.64 g/cm³ (298 K).", "Measured on TiCl3 (phase not stated): formation enthalpy -714.2 kJ/mol (298 K).", "Measured on TiCl3 (phase not stated): formation enthalpy -172.3 kcal/mol (298 K, reduction equilibria).", "Measured on TiCl3 (α, R-3): formation enthalpy -1.869 eV/atom (298 K).", "Measured: volume 23.39 Å³/atom (diffraction)."], "notes_on_the_results": {"notes": ["DFT reaches this structure both by itself and after a learned potential has taken the relaxation's first steps. No distortion of lower symmetry was looked for, except any that an order of spins or orbitals brings, so the crystal may be unstable against one.", "The crystal's relaxation began in space group C2/m with 24 atoms in the primitive cell, and ended within 0.03 Å of a smaller cell in that group.", "Through its 6 Cl, Ti shares edges with 3 Ti.", "The strongest bonds, judged by their lengths, form layers, and the shortest contact between those is Cl–Cl at 3.64 Å.", "The TiCl₄ in the mixture lies 19 meV per atom below a measured form, which is in space group P2_1/c (COD 2201249).", "Another structure of this formula, one from the Materials Project in space group P-1, lies 1 meV per atom above the crystal, which counts as a tie, and has nearly the same volume.", "The magnetic order is undecided, since the lowest states are too close to rank with confidence.", "Occupations of the d shells' natural orbitals, out of 1 for each spin, with U = 1.4 eV on Ti: Ti, majority 0.98, 0.28, 0.21, 0.11 × 2 and minority 0.25, 0.21, 0.09 × 2, 0.06.", "The electrons with a U may settle in several states, and this is the lowest that a search found in this cell."]}, "run_times": {"relaxation_and_ground_state": ["The learned potential PET-MAD, first guess at the structure, which DFT may not use (24 atoms): 14 s on 4 vCPUs (AMD EPYC).", "r²SCAN+U+rVV10 single point, 3 runs (24 atoms, 24 k-points, spin-polarised): 35 s to 1.9 min each on 16 vCPUs, summing to 3.2 min.", "r²SCAN+U+rVV10 search for the lowest filling of the orbitals, 2 runs (24 atoms, 9 k-points, spin-polarised, light settings): 15 to 20 min each on 4 vCPUs (Intel Xeon).", "r²SCAN+U+rVV10 search for the lowest filling of the orbitals (48 atoms, 9 k-points, spin-polarised, light settings): 55 s on 16 vCPUs (AMD EPYC).", "r²SCAN+U+rVV10 single point, 29 runs (spin-polarised): from 7 s (24 atoms, 12 k-points, light settings) to 35 s (24 atoms, 24 k-points) on 16 vCPUs, summing to 7.9 min.", "r²SCAN+U+rVV10 single point (24 atoms, 12 k-points, light settings): 18 s on 4 vCPUs (Intel Xeon).", "r²SCAN+U+rVV10 relaxation, 7 runs (spin-polarised): from 17 s (24 atoms, 30 k-points, 2 steps) to 94 s (24 atoms, 24 k-points, 10 steps) on 16 vCPUs (AMD EPYC), summing to 6.6 min.", "r²SCAN+U+rVV10 single point with band energies, 2 runs (16 atoms, 108 k-points, spin-polarised): 13 s (bands at 55 k-points) and 20 s (bands at 68 k-points) on 16 vCPUs (AMD EPYC).", "Together these used 7.5 vCPU-hours."]}}